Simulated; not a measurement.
{"formula": "C8H9NO2S", "space_group": "P-1", "property": "refractive index and optical absorption", "method": {"name": "r²SCAN+rVV10 by independent particles, moved to HSE06's gap, without excitons, local fields, phonons or spin–orbit coupling", "program": "dft", "known_error": "In our tests on three crystals of molecules or rare-gas atoms the refractive index was 6 to 9% too high, partly because their relaxed cells are denser than the measured ones."}, "notes": ["Local fields, which are strong in a molecule or a molecular ion, would lower the index most along its bonds, and can halve the birefringence, though they hardly changed a carbonate's.", "The onsets rest on HSE06's gap, which is too narrow in such crystals, and leave out excitons, which lower a real edge and so take back much of that error, or reverse it. In our two tests, that gap lay 0.3 and 0.4 eV above the measured edge of absorption.", "Coordinates of k are in the reciprocal axes of the conventional cell.", "The remaining notes are on the crystal's structure and ground state.", "In a crystal of molecules, the gap in r²SCAN+rVV10 was typically 35 to 45% narrower than by G₀W₀ in our tests."], "structure": {"cell": {"a": 6.599, "b": 7.992, "c": 8.425, "alpha": 80.2, "beta": 65.99, "gamma": 77.15}, "sites": [["C", "2i", -0.0008, 0.2896, 0.4916], ["C", "2i", 0.0093, 0.824, 0.3629], ["C", "2i", 0.1714, 0.6845, 0.5731], ["C", "2i", 0.188, 0.9136, 0.2813], ["C", "2i", 0.3536, 0.772, 0.486], ["C", "2i", 0.3614, 0.8864, 0.3404], ["C", "2i", 0.3725, 0.5542, 0.8127], ["C", "2i", 0.385, 0.7247, 0.8635], ["H", "2i", 0.0328, 0.1072, 0.1498], ["H", "2i", 0.1239, 0.1553, 0.6859], ["H", "2i", 0.1408, 0.357, 0.4244], ["H", "2i", 0.2345, 0.9716, 0.0211], ["H", "2i", 0.3021, 0.1225, 0.1114], ["H", "2i", 0.3615, 0.4595, 0.9252], ["H", "2i", 0.4898, 0.7536, 0.5308], ["H", "2i", 0.5007, 0.9571, 0.2759], ["H", "2i", 0.4693, 0.4912, 0.2925], ["O", "2i", 0.2259, 0.851, 0.881], ["O", "2i", 0.4398, 0.274, 0.1128], ["N", "2i", 0.1923, 0.0369, 0.1323], ["S", "2i", 0.1353, 0.5446, 0.7643]], "relaxed_in": "r²SCAN+rVV10", "starting_structure": "a measured one from the Crystallography Open Database"}, "values": {"refractive_index_at_long_wavelengths": 1.8, "electronic_permittivity": 3.23, "refractive_index_at_589_nm": 1.84, "refractive_index_at_589_nm_by_polarisation": {"at 43° from b": 1.61, "at 29° from a": 1.89, "at 36° from c": 2.02}, "birefringence_at_long_wavelengths": 0.354, "birefringence_at_589_nm": 0.407, "abbe_number": 23, "onset_of_direct_absorption_at_1_per_μm_eV": 4.3, "onset_above_band_gap_eV": 0.11, "onset_of_direct_absorption_at_10_per_μm_eV": 4.55, "direct_absorption_at_589_nm_per_μm": 0, "efficiency_of_an_ideal_solar_cell_0.5_μm_thick_by_direct_absorption_percent": 0.0}, "ground_state": {"method": "r²SCAN+rVV10", "program": "dft", "energy_above_hull_meV_per_atom": 156, "magnetic_order": "none"}, "notes_on_the_results": {"notes": ["Every transition is moved up by 0.82 eV, which makes the least direct gap 4.23 eV, as in HSE06. The band gap in HSE06 is 4.20 eV, and without phonons nothing is absorbed between the two.", "The transition across r²SCAN+rVV10's least direct gap, at the zone-boundary point k = (0.5, 0, 0.5), is forbidden or nearly so: its Kane energy 2|p|²/m is under 0.01 eV. The first transition at that point whose mean Kane energy is 1 eV or more lies 0.58 eV higher.", "Some polarisation reaches 1 per μm at 4.28 eV, and at 4.56 eV all of them do, a spread of 0.28 eV. The first polarisation lies at 28° from c and the last at 48° from c, 75° apart.", "Up to 11 eV, the mean ε₂, smoothed by 0.1 eV, has peaks of 5.9 at 4.9 eV, 3.5 at 6.2 eV and 2.2 at 7.5 eV."]}, "run_times": {"this_property": ["HSE06 single point with band energies (42 atoms, 18 k-points, bands at 6 k-points): 13 s on 16 vCPUs (AMD EPYC).", "r²SCAN+rVV10 single point with independent-particle optics (42 atoms, 48 k-points, 24-point k-mesh for the optics, 163 bands, k·p interpolation between the k-points): 29 s on 16 vCPUs (AMD EPYC).", "r²SCAN+rVV10 single point with independent-particle optics (42 atoms, 48 k-points, 1 k-point for the optics, 58 empty bands): 21 s on 16 vCPUs (AMD EPYC).", "Together these used 17 vCPU-minutes."]}}